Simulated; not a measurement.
{"formula": "BaCa2VF8", "space_group": "P2/m", "property": "magnetic ordering temperature, exchange couplings and magnons", "method": {"name": "r²SCAN+U (U = 1 eV on V) fit to collinear orders' energies, with a classical Monte Carlo", "program": "The DFT code and UppASD 6.0.2", "known_error": "On oxides and fluorides with a U it was mostly too low, and came within a quarter of the measured ordering temperature for 7 of 9 in our first test but only 1 of 11 in a second, where it gave 0.1 to 2 times the measured one, and it was far too high for a ferromagnetic iodide."}, "notes": ["These values belong to the calculated collinear order, which may well not be the real one, and another order would have others.", "The couplings are from the energies of collinear orders, with the relaxed crystal held. 14 runs were made, in cells of up to 24 atoms. The k-meshes have 24 to 36 points.", "The Curie–Weiss temperature is much rougher than an ordering temperature, and can have the wrong sign where couplings compete.", "A coupling's neighbours are the number of such pairs that an atom of its first site has, on average.", "With the same couplings, quantum spins S would have mean-field and Curie–Weiss temperatures (S + 1)/S times as large as these classical ones.", "With a U the couplings and magnons may still be too strong. Classical spins order too low, which can hide that in the temperature.", "The remaining notes are on the crystal's structure and ground state.", "In our tests on five chlorides and bromides, the gap in r²SCAN with a U was up to 1.5 eV too narrow. We have tested no fluoride, whose gap may be several eV too narrow.", "r²SCAN+U can choose the wrong magnetic order, or give one to a crystal that really has none."], "caution": "Some of these results are doubtful; see the notes after them.", "structure": {"cell": {"a": 4.169, "b": 7.606, "c": 5.529, "beta": 94.06}, "sites": [["Ba", "1a", 0, 0, 0], ["Ca", "2l", 0.5, 0.269, 0.5], ["V", "1b", 0, 0.5, 0], ["F", "2m", 0.5118, 0, 0.2765], ["F", "2n", 0.4245, 0.5, 0.2393], ["F", "4o", 0.0496, 0.2866, 0.745]], "relaxed_in": "r²SCAN+U (U = 1 eV on V)", "starting_structure": "a calculated one from the Alexandria database"}, "values": {"curie_temperature_K": 0.12, "mean_field_temperature_K": 0.81, "curie_weiss_temperature_K": 0.81, "model_keeps_the_order": true, "magnon_bandwidth_meV": 0.28, "mean_spins_with_what_they_induce_μB": {"V": 3.0}, "chief_couplings": [{"pair": "V–V", "distance_Å": 4.17, "neighbours": 2, "J_meV": 0.1}, {"pair": "V–V", "distance_Å": 6.69, "neighbours": 2, "J_meV": 0.0}]}, "ground_state": {"method": "r²SCAN+U", "program": "dft", "energy_above_hull_meV_per_atom": 100, "magnetic_order": "ferromagnetic", "kind_of_order_is_decided_in_this_method": false}, "notes_on_the_results": {"notes": ["They are fitted to E = −Σ J e·e over pairs of unit vectors, so a positive J favours parallel spins. There are 4 couplings, out to 7.6 Å, which take in those of longer bonds. Of the couplings, 2 are too small to tell from none, and taken as none. The fit has no separate term for one bond within that reach, at 7.16 Å, so its coupling is either missing or taken in by others. The fit misses the energies by 0.00 meV per spin, where those energies span 0.21 meV per spin.", "All of one atom's couplings add up to: V +0.21 meV.", "In the model this order is stable against every small turn, so no spiral, canting or other order lies lower.", "In one direction its order has next to no stiffness, since its layers or chains are hardly coupled or since couplings cancel, and a lone layer or chain of such spins never quite orders. So the Monte Carlo's figure is only an estimate: the temperature at which the order spreads across the finite sample that was simulated, or across one of its layers. Whether and where the real crystal orders would depend on its anisotropy and on quantum fluctuations, which are left out.", "The magnons are from linear spin-wave theory without anisotropy, and some spins twist almost freely, at least in one direction, so no stiffness is given for the long waves.", "The remaining notes are on the crystal's structure and ground state.", "The magnetic order is undecided, since the lowest states are too close to rank with confidence.", "The gap depends on the order: in r²SCAN+U and on the same k-points, another state, with opposed spins and no net moment, has a gap that is 0.06 eV wider."]}, "run_times": {"this_property": ["r²SCAN+U single point, 4 runs (24 atoms, 36 k-points, spin-polarised): 8 to 13 s each on 16 vCPUs (AMD EPYC), summing to 42 s.", "r²SCAN+U single point, 10 runs (24 atoms, spin-polarised): from 14 s to 20 s (both of those: 24 k-points) on 4 vCPUs (AMD EPYC), summing to 2.9 min.", "UppASD, classical Heisenberg Monte Carlo temperature scan with the model's ground state and spin waves (1 spin and 2 couplings per cell, supercells of some thousands of spins): 20 s on 16 vCPUs (AMD EPYC).", "Together these used 28 vCPU-minutes."]}}